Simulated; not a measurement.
{"formula": "CaAlSiH", "space_group": "P3m1", "property": "refractive index and optical absorption", "method": {"name": "r²SCAN by independent particles, moved to HSE06's gap, without excitons, local fields, phonons or spin–orbit coupling", "program": "dft", "known_error": "In our tests on 54 crystals with direct gaps over 1.2 eV, it missed the refractive index measured below the gap by 3% on average, while Abbe numbers were about a quarter too high, and absorption near the edge was often only half the measured."}, "caution": "Some of these results are doubtful; see the notes after them.", "values": {"refractive_index_at_long_wavelengths": 3.44, "electronic_permittivity": 11.8, "refractive_index_at_589_nm": 4.43, "refractive_index_at_589_nm_by_polarisation": {"across c": 4.58, "along c": 4.11}, "birefringence_at_long_wavelengths": 0.232, "birefringence_at_589_nm": 0.474, "abbe_number": null, "onset_of_direct_absorption_at_1_per_μm_eV": 1.69, "onset_above_band_gap_eV": 0.8, "onset_of_direct_absorption_at_10_per_μm_eV": 2.1, "direct_absorption_at_589_nm_per_μm": 10, "efficiency_of_an_ideal_solar_cell_0.5_μm_thick_by_direct_absorption_percent": 12.0}, "structure": {"cell": {"a": 4.126, "c": 4.732}, "sites": [["Ca", "1a", 0, 0, 0], ["Al", "1b", "1/3", "2/3", 0.4578], ["Si", "1c", "2/3", "1/3", 0.5671], ["H", "1b", "1/3", "2/3", 0.0916]], "relaxed_in": "r²SCAN", "starting_structure": "a calculated one from the Materials Project"}, "ground_state": {"method": "r²SCAN", "program": "dft", "energy_above_hull_meV_per_atom": 5, "magnetic_order": "none"}, "notes_on_the_results": {"notes": ["Every transition is moved up by 0.23 eV, which makes the least direct gap 1.69 eV, as in HSE06. The band gap in HSE06 is 0.89 eV, and without phonons nothing is absorbed between the two.", "The transition across r²SCAN's least direct gap, at M, is allowed: its Kane energy 2|p|²/m is 1.73 eV, as a mean over polarisations (1.1 across c and 2.9 along c).", "The polarisations' onsets lie close together: their spread, from where one reaches 1 per μm to where all do, is 0.01 eV.", "Up to 9 eV, the mean ε₂, smoothed, has a peak of 28 at 3.4 eV.", "Light of 589 nm lies above the direct gap, so the index there is the real part of a complex one, which we haven't tested and which can change fast with the wavelength. The mean index rises by 0.3003 from 656 to 486 nm, for an Abbe number of 11.4, which doesn't count, since the crystal absorbs at or near those wavelengths.", "Sunlight (AM1.5G) offers 52.1 mA/cm² above the band gap of 0.89 eV, of which a film 500 nm thick on a mirror, with no reflection at its front, absorbs 22.7 by direct transitions. With only the radiative loss of a perfect absorber with that gap, a film's efficiency would be 12.0%. With so indirect a gap a real film also absorbs with a phonon's help, as silicon does, and could be far more efficient.", "The onsets share the error of HSE06's gap. In our tests on 27 semiconductors to which it gave under 1 eV, HSE06 missed the measured gap by 0.2 eV on average.", "The remaining notes are on the crystal's structure and ground state.", "At its size, the gap in r²SCAN is typically 20 to 40% too narrow, by our tests, and can be under half the real one."]}, "run_times": {"this_property": ["HSE06 single point with band energies (4 atoms, 288 k-points, bands at 1 k-point): 8 s on 16 vCPUs (AMD EPYC).", "r²SCAN single point with independent-particle optics, 2 runs (4 atoms, 486 k-points): 7 s (1 k-point for the optics, 12 empty bands) and 53 s (20 empty bands) on 4 vCPUs (AMD EPYC).", "Together these used 6.1 vCPU-minutes."]}}